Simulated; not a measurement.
{"step": "O–H → H on another O, sought towards the channel's middle, in a cell of charge +1", "site": "one of the stack's own O atoms", "place": "1.2 Å into the amorphous InGaZnO₄ from interface 1, amorphous InGaZnO₄ under amorphous SiO₂", "stack": "amorphous SiO₂ on amorphous InGaZnO₄ (model 2)", "series": ["a proton's hop in amorphous InGaZnO₄, towards the channel's middle, in a stack of amorphous SiO₂ on amorphous InGaZnO₄ (model 2), by its depth at interface 1, amorphous InGaZnO₄ under amorphous SiO₂"], "model": "The clean cell has 245 atoms and is 11.0 × 11.0 Å in the plane. It repeats 14 Å of amorphous InGaZnO₄ and 13 Å of amorphous SiO₂, with no vacuum. The periodic stack has 14 Å of amorphous InGaZnO₄ and 13 Å of amorphous SiO₂, with two abrupt interfaces and no hydrogen. Both glasses were melted and quenched together, with walls to keep their cations from mixing, on the learned potential NEP89, and then annealed on the learned potential PET-MAD, while a restraint kept the layers from polarising along the normal. This one was chosen from 8 that r²SCAN relaxed, by their energies, gaps, built-in fields and odd coordinations. r²SCAN aged it by keeping whichever of 280 local disturbances lowered it, and relaxed its atoms and its period at a fixed area. It is one model of many possible local structures.", "method": "Plane-wave PAW DFT in our DFT code, with waves that fade out about a cutoff of 510 eV and end at 561, the one k-point (¼, ¼, ¼) and 0.01 eV of Gaussian smearing. A model of springs sketched routes for this step, with its possible partners and the sides from which they meet. PET-MAD and another learned potential followed those, and proposed 2 routes. The meta-GGA r²SCAN took a single point at each one's top, and relaxed the ends of each, with all atoms free in a fixed lattice. It ran a climbing-image nudged elastic band of five inner images on 1 of them. The screened hybrid HSE06 then relaxed that route's ends and band again. The values in the double range-separated hybrid HISS are single points on HSE06's structures. A charge's periodic images are removed by this study's own solution of Komsa and Pasquarello's model for layered dielectrics. A band edge is the bulk's in the same functional, lined up by the potential in its layer. Every functional's start, top and end were solved with a search for lower electronic states. This is one step at one site of one model, and another mechanism can be lower. The energies have no vibrations, tunnelling or temperature.", "known_errors": "Against 10 measured activation energies of H₂'s reaction with dangling bonds and of the H's loss, with zero-point terms, HSE06 was 0.35 eV off on average (16% of their size). That missed our marks, but beat predicting no change between like cases. The others' mean misses were: HISS 0.36 eV (17%), r²SCAN 0.39 eV (18%). At the Si and Ge of a channel, its barriers counted from H₂ in the gas were on average 0.33 eV too low (21%), and its energies to free an H atom 0.48 eV too high (18%). Some of the measured barriers count from H₂ dissolved in the oxide, which could move that first error by 0.1 eV (6%) either way. Those are all in Si, SiGe, SiC or SiO₂, and no other material's, passivant's or step's energy was checked. In 162 cases drawn at random, a wider search from another seed found a top over 0.1 eV lower in r²SCAN for 11, by up to 1.05 eV (65% of its barrier). In 124 cases, VASP's r²SCAN barrier on the same structures differed by 0.01 eV on average (0.9%).", "notes": ["The two paths differ in whether Zn59–O77 changes, so some of the functionals' spread may come from that."], "conventions": "The reaction energy is the end's less the start's. Each is this route's own local minimum, with the reactants or the products side by side, and their lowest form can lie well under it. Atoms keep their numbers in the clean stack, but for added ones and the site's own H, which follow those, and z runs across the layers. Each near atom is given in one periodic image, so a bond may cross the cell's edge. An IAO charge is an atom's charge in our DFT code's intrinsic atomic orbitals. This thin cell's gap is wider than the bulk's, so it can hold a carrier on atoms that it would leave in a thick layer.", "bonds_in_HSE06": {"broken": ["In24–O212", "Zn59–O77", "O76–H246"], "formed": ["O77–H246"]}, "barrier_eV": {"HSE06": 0.06, "HISS": 0.08, "r²SCAN": 0.04}, "reverse_barrier_eV": {"HSE06": 0.06, "HISS": 0.1, "r²SCAN": 0.04}, "reaction_energy_eV": {"HSE06": -0.01, "HISS": -0.02, "r²SCAN": 0.0}, "agreement_of_the_functionals": {"spread_of_the_barrier": "0.04 eV, or 67% of HSE06's barrier", "all_give_the_reaction_energy_one_sign": true}, "paths": {"HSE06": {"distance_along_it_angstrom": [0.0, 0.26, 0.52, 0.71, 0.96, 1.13, 1.36], "uncorrected_energy_eV": [0.0, 0.01, 0.05, 0.01, 0.0, -0.01, -0.01], "lengths_angstrom": {"In24–O212": [2.44, 2.52, 2.59, 2.63, 2.79, 2.91, 3.05], "Zn59–O77": [2.09, 2.13, 2.21, 2.26, 2.32, 2.37, 2.45], "O76–H246": [1.02, 1.04, 1.19, 1.4, 1.46, 1.47, 1.48], "O77–H246": [1.51, 1.45, 1.21, 1.06, 1.03, 1.02, 1.02]}}, "r²SCAN": {"distance_along_it_angstrom": [0.0, 0.15, 0.35, 0.51, 0.67, 0.8, 0.97], "uncorrected_energy_eV": [0.0, 0.0, 0.02, 0.04, 0.02, 0.01, 0.01], "lengths_angstrom": {"In24–O212": [2.43, 2.45, 2.51, 2.55, 2.58, 2.65, 2.76], "O76–H246": [1.03, 1.03, 1.08, 1.2, 1.37, 1.44, 1.46], "O77–H246": [1.51, 1.49, 1.37, 1.21, 1.08, 1.05, 1.04]}}}, "hydrogen's_vibrations_in_r²SCAN": {"moving_atoms_with_all_others_held": ["H246"], "harmonic_modes_per_cm": {"start": [1069, 1294, 2463], "top": [232, 1365, 1492], "end": [1138, 1365, 2239]}, "note": "The top's unstable mode needs atoms that are held here, so it isn't among these, and the top's zero-point term keeps a mode too many.", "zero_point_energy_to_add_eV": {"barrier": {"H": -0.108, "D": -0.076}, "reverse_barrier": {"H": -0.102, "D": -0.072}, "reaction_energy": {"H": -0.005, "D": -0.004}}}, "electrons_in_HSE06": {"gap of amorphous InGaZnO₄, eV": 2.62, "start": {"iao_charges": {"H246": 0.36, "O76": -0.99, "O77": -0.88}}, "top": {"iao_charges": {"H246": 0.34, "O76": -1.05, "O77": -0.83}}, "end": {"iao_charges": {"H246": 0.35, "O76": -1.12, "O77": -0.78}}}, "ends_in_HSE06": {"start": [{"atom": "H246", "bonds_angstrom": {"O76": 1.019}}, {"atom": "O76", "bonds_angstrom": {"H246": 1.019, "Zn58": 1.981, "Zn56": 2.096, "In24": 2.204}, "bond_angles_degrees": [82.7, 93.5, 100.6, 112.0, 126.5, 130.7]}, {"atom": "O77", "bonds_angstrom": {"Ga11": 1.873, "Ga12": 1.911, "Zn59": 2.095}, "bond_angles_degrees": [96.2, 102.0, 132.7]}], "end": [{"atom": "H246", "bonds_angstrom": {"O77": 1.018}}, {"atom": "O76", "bonds_angstrom": {"Zn58": 1.926, "Zn56": 1.981, "In24": 2.106}, "bond_angles_degrees": [103.3, 123.2, 132.6]}, {"atom": "O77", "bonds_angstrom": {"H246": 1.018, "Ga11": 1.888, "Ga12": 1.964}, "bond_angles_degrees": [105.3, 108.2, 140.0]}]}, "near_atoms_in_HSE06_angstrom": {"start": {"H246": [0.12, -0.05, 0.21], "O76": [0.03, -0.05, 1.23], "O77": [-0.25, -0.1, -1.26], "Zn56": [-0.49, -2.06, 0.91], "Ga11": [0.83, 1.27, -1.94], "In24": [-1.21, 1.77, 1.26], "Ga12": [-2.15, -0.36, -1.24], "Zn58": [1.67, 0.61, 2.11], "O86": [-1.7, -2.17, -0.61], "O212": [0.18, 2.66, -0.54], "O122": [-2.76, 0.77, 0.1], "O131": [1.12, -2.71, -0.12], "Zn59": [0.18, -1.69, -2.55], "O191": [2.67, 1.43, -1.47], "O113": [3.13, -0.75, 1.14], "O119": [1.43, -0.24, -3.19], "O99": [0.5, 2.47, 2.37], "O80": [-2.5, 0.98, -2.69], "O79": [-2.56, 1.07, 2.78], "O233": [-0.45, -3.01, 2.64], "O110": [0.09, 2.04, -3.52], "O109": [-1.21, -1.07, -4.05]}, "top, those over 0.1 Å from the start": {"H246": [0.0, 0.0, 0.0], "O77": [-0.25, 0.01, -1.18], "O86": [-1.61, -2.14, -0.71], "O212": [0.24, 2.72, -0.6]}, "end, those over 0.1 Å from the start": {"H246": [-0.05, 0.13, -0.16], "O76": [-0.03, 0.02, 1.31], "O77": [-0.31, 0.22, -1.15], "Zn56": [-0.39, -1.89, 0.89], "Ga11": [0.91, 1.41, -1.97], "In24": [-1.27, 1.71, 1.42], "O86": [-1.48, -2.08, -0.84], "O212": [0.44, 2.91, -0.81], "Zn59": [0.12, -1.78, -2.49], "O191": [2.75, 1.4, -1.53], "O119": [1.35, -0.29, -3.06], "O99": [0.48, 2.58, 2.3], "O79": [-2.69, 1.08, 2.86], "O110": [0.08, 1.98, -3.61]}}, "other_routes_in_r²SCAN": ["Its start relaxed to the end's bonds, or most of the way."], "run_times": ["r²SCAN relaxation in our DFT code (245 atoms): 64 s on 16 vCPUs (AMD EPYC).", "r²SCAN single point with a search for lower states in our DFT code, 4 runs (245 to 246 atoms): 119 to 130 s each on 16 vCPUs (AMD EPYC).", "sketches of the reaction's routes from a model of springs: 3 s on 2 vCPUs (AMD EPYC).", "searches for saddles and their ends with a learned potential, and not DFT (246 atoms): 12 s on one shared H100.", "r²SCAN single point in our DFT code, 2 runs (246 atoms): 34 to 49 s each on 16 vCPUs (AMD EPYC).", "r²SCAN relaxation of a reaction's end in our DFT code, 4 runs (246 atoms): 107 to 185 s each on 16 vCPUs (AMD EPYC).", "search of the reaction's routes with the learned potential PET-MAD (246 atoms): 759 s on 16 vCPUs (AMD EPYC).", "r²SCAN elastic band in our DFT code (246 atoms): 442 s on 16 vCPUs (AMD EPYC).", "HSE06 relaxation in our DFT code (245 atoms): 499 s on 16 vCPUs (AMD EPYC).", "HSE06 single point with a search for lower states in our DFT code, 2 runs (245 to 246 atoms): 36 s each on one H200.", "HSE06 relaxation of a reaction's end in our DFT code, 2 runs (246 atoms): 14 to 19 s each on one H200.", "HSE06 elastic band in our DFT code (246 atoms): 72 s on one H200.", "HSE06 single point with a search for lower states in our DFT code, 2 runs (246 atoms): 40 to 41 s each on one H100.", "HISS single point with a search for lower states in our DFT code, 2 runs (245 to 246 atoms): 61 to 69 s each on one H200.", "HISS single point with a search for lower states in our DFT code, 2 runs (246 atoms): 54 to 58 s each on one H100.", "r²SCAN displacements of hydrogen in our DFT code, 3 runs (246 atoms): 161 to 174 s each on 16 vCPUs (AMD EPYC)."]}